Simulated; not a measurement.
{"formula": "BiSb3", "space_group": "Pmm2", "property": "optical response and colour of a metal", "method": {"name": "r²SCAN+rVV10", "program": "dft", "known_error": "In our tests on 21 metals, its reflectance near 633 nm missed the measured one by 4 percentage points in the median, but by 19 to 28 in copper, TiN and AuAl₂, and in an earlier test by 38 in VN."}, "notes": ["The spectrum is that of independent particles, without local fields or spin–orbit coupling. The free electrons' damping isn't calculated, but taken as 0.1 eV. The transitions between bands are smeared by 0.1 eV, and their lifetimes, which would smooth peaks and dips, are left out.", "A reflectance is a flat surface's at normal incidence, and the colour is that of its mirror reflection in daylight. They and ε are means over polarisations. The film is free-standing and has that mean ε, and the sunlight is AM1.5G. The sphere is far smaller than the wavelength, and a value for a range is a mean over photon energy.", "The lowest plasmon is taken as the first energy at which ε₁ rises through zero with an ε₂ under 2, or under 5 if that zero is sharp. The strongest peak of energy loss can lie far higher."], "values": {"unscreened_plasma_energy_of_free_electrons_eV": 2.17, "least_unscreened_plasma_energy_over_polarisations_eV": 1.23, "polarisation_of_plasmon_and_onset": "along b", "lowest_plasmon_eV": 5.1, "interband_onset_eV": null, "reflectance_percent": {"450 nm": 80, "550 nm": 79, "633 nm": 76, "650 nm": 75}, "permittivity_at_633_nm": {"ε1": -11, "ε2": 46}, "interband_ε2": {"0.5 eV": 126, "0.75 eV": 83, "1 eV": 73, "1.25 eV": 55, "1.5 eV": 48, "2 eV": 46, "3 eV": 11, "5 eV": 4.0}, "plasmonic_quality_−ε1/ε2_at_633_nm": 0.24, "colour_CIELAB": {"L*": 91, "a*": -1, "b*": -1, "C*": 1}, "sunlight_absorbed_by_an_opaque_piece_percent": 26, "daylight_through_a_10_nm_film_percent": 9, "width_of_hyperbolic_range_eV": 0.19, "absorption_of_a_small_sphere_in_water_um2_per_um3": {"400 to 700 nm": 6.4, "700 to 1350 nm": 1.6}, "mean_interband_ε2_from_800_to_2500_nm": 72}, "structure": {"cell": {"a": 4.337, "b": 6.267, "c": 4.692}, "sites": [["Bi", "1a", 0, 0, 0], ["Sb", "1b", 0, 0.5, 0.0891], ["Sb", "1c", 0.5, 0, 0.5721], ["Sb", "1d", 0.5, 0.5, 0.4971]], "relaxed_in": "r²SCAN+rVV10", "starting_structure": "a calculated one from the Alexandria database"}, "ground_state": {"method": "r²SCAN+rVV10", "program": "dft", "energy_above_hull_meV_per_atom": 15, "magnetic_order": "none"}, "notes_on_the_results": {"notes": ["The free electrons' plasma energy is 2.17 eV (1.5 along a, 3.2 along b and 1.2 along c). The plasmon is given for light polarised along b, where the crystal conducts best. That polarisation's ε₁ first rises through zero at 0.10 eV, but with an ε₂ of 630 that is too damped to count as a plasmon. The lowest zero that is sharp, or has little loss, is the plasmon at 5.10 eV. By axis, the lowest plasmons are: none under 8 eV along a, 5.10 eV (a zero at 0.10 eV is too damped) along b and none under 8 eV (a zero at 0.11 eV is too damped) along c.", "Up to 8 eV, the mean ε₂ of the transitions between bands has local peaks of 6.5 at 5.6 eV and 4.1 at 7.2 eV. For light polarised along b, the ε₂ of the transitions between bands is already over 1 at 0.3 eV, the lowest energy that is looked at, so no onset is given. A clear window, in which it stays under 1 just above the plasmon, is looked for only where the plasmon lies under 5 eV.", "At 633 nm, by axis, ε is −11 + 54i along a, −35 + 16i along b and 12 + 68i along c. Depending on the polarisation, it reflects 71% along a, 87% along b and 69% along c, a contrast of 18 points.", "Between 0.5 and 5 eV, a small sphere of it in water absorbs with its most prominent peak at 4.60 eV, where its cross-section for each volume is 148 μm² per μm³ and ε is −2.9 + 2.2i for the polarisation that absorbs most. The sphere's plasmon needs ε₁ near −3.5 and a small ε₂.", "From 1.10 eV to 1.29 eV the crystal is hyperbolic: ε₁ is negative for one polarisation and positive for another, and in both larger in size than ε₂. The loss matters least at 1.14 eV, where ε is 43 + 68i along a, −98 + 84i along b and 38 + 33i along c. Its lower end is set by the negative ε₁, and just beyond it ε is −101 + 103i along b. Its upper end is set by the positive ε₁, and just beyond it ε is 36 + 36i along c.", "The remaining notes are on the crystal's structure and ground state.", "Another structure of this formula, one built by analogy with a form of SnP₃, in space group R-3m, lies 7 meV per atom below the crystal."]}, "run_times": {"this_property": ["r²SCAN+rVV10 single point with independent-particle optics (4 atoms, 480 k-points, 240-point k-mesh for the optics, 66 bands, k·p interpolation between the k-points): 61 s on 4 vCPUs (AMD EPYC)."]}}